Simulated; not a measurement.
{"formula": "WMo3Se4S4", "space_group": "P3m1", "property": "Bader charges", "method": {"name": "r²SCAN+rVV10, with Bader's analysis of the density", "program": "our DFT code", "known_error": "In our tests on over 100 crystals, our DFT code's and VASP's mean charges of an element differed by 0.01 e in the median, and by about 0.3 e at most, in perchlorates, where our DFT code's match a calculation with all the electrons."}, "notes": ["Sites are numbered by element in the order of the structure's list, and are given only where an element's atoms differ by 0.05 e or more.", "A Bader charge is not an oxidation state: in a salt it's usually smaller, and in an alloy it also counts how the atoms share the space.", "Our own script averages the atoms' charges, and gives any maximum of the density on a bond between two like atoms of a non-metal or metalloid to those atoms.", "The values leave out spin–orbit coupling."], "caution": "The crystal's structure or ground state is in some doubt; see the notes after the results.", "structure": {"cell": {"a": 3.235, "c": 25.587}, "sites": [["W", "1a", 0, 0, 0], ["Mo", "1a", 0, 0, 0.4911], ["Mo", "1b", "1/3", "2/3", 0.2416], ["Mo", "1b", "1/3", "2/3", 0.7497], ["Se", "1a", 0, 0, 0.6839], ["Se", "1a", 0, 0, 0.8154], ["Se", "1b", "1/3", "2/3", 0.4254], ["Se", "1b", "1/3", "2/3", 0.5569], ["S", "1a", 0, 0, 0.1815], ["S", "1a", 0, 0, 0.3017], ["S", "1b", "1/3", "2/3", 0.0602], ["S", "1b", "1/3", "2/3", 0.9397]], "relaxed_in": "r²SCAN+rVV10", "starting_structure": "a calculated one from the Alexandria database"}, "values": {"mean_charges_e": {"W": 1.48, "Mo": 1.13, "Se": -0.51, "S": -0.71}, "charges_of_unlike_sites_e": {"Mo1": 1.03, "Mo2": 1.33, "Mo3": 1.03, "S1": -0.67, "S2": -0.67, "S3": -0.74, "S4": -0.74}, "mean_basin_volumes_Å3": {"W": 13.1, "Mo": 13.2, "Se": 23.3, "S": 21.5}}, "ground_state": {"method": "r²SCAN+rVV10", "program": "our DFT code", "energy_above_hull_meV_per_atom": 14, "magnetic_order": "none"}, "notes_on_the_results": {"notes": ["The remaining notes are on the crystal's structure and ground state.", "At its size, the gap in r²SCAN+rVV10 is typically 20 to 40% too narrow, by our tests, and can be under half the real one."]}, "run_times": {"this_property": ["Our DFT code, r²SCAN+rVV10 single point with Bader charges (12 atoms, 225 k-points): 54 s on 4 vCPUs (AMD EPYC)."]}}